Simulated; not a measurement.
{"property": "binding energies and charge levels of a defect pair", "host": "rutile SnO₂", "formula": "SnO2", "space_group": "P4_2/mnm", "defect": "Al on a site of Sn next to N on a site of O", "symbol": "Al_Sn–N_O", "method": "The defects' values and the gaps are calculated by DFT, and not measured. The main ones are the hybrid HSE06's, with PBE0's and r²SCAN's beside them where those were obtained. The program is the DFT code, a plane-wave PAW code, at 420 eV, with one mean-value k-point in each supercell. In every functional the cell is held at r²SCAN's lattice, and the host's sites and the distances between them are r²SCAN's. At each charge r²SCAN relaxed many starts in the small cell (sites, bonds made or broken, spins and random moves), and the best of those in the main cell. HSE06 then relaxed the best few at the charges that might be stable, with further starts where a carrier might settle on one atom. PBE0, whose gap is wider, relaxed HSE06's lowest states again. Charged cells have Kumagai and Oba's correction (Phys. Rev. B 89, 195205), by our own code, with the static permittivity. Band edges are the perfect crystal's in the same functional, a hybrid's from a coarse mesh plus r²SCAN's change to a fine one, and they aren't shifted to the measured gap. As a check of the size, r²SCAN's lowest structures were relaxed again in the large cell. There is no spin–orbit coupling, dispersion term or vibrational energy. Each run's spin is collinear and fixed. Open shells with no net spin were tried only on dangling bonds in a covalent crystal, or where some moments had turned over by themselves. Holes on separate anions were mostly tried only with parallel spins, so their net spin is undecided.", "known_error": "Against 60 measured levels of pairs, most of them in Si and none a deep one in an oxide, this method's HSE06 missed by 0.09 eV on average and by at most 0.42, so close levels or spins may be in the wrong order, and 14 of the 60 came out metastable or at or beyond a band's edge. Against 18 measured binding energies HSE06 missed by 0.21 eV on average and by at most 0.74, nearly always binding too strongly. Other functionals' values weren't checked against measurements. Levels in wide-gap oxides and nitrides are probably less sure, since they move with the share of exact exchange. The large cell moved about 95% of r²SCAN's levels and bindings by 0.09 eV or less, though it tends to move a layered host's further. Searching 61 defects again, with three times the random moves, found a lower state in HSE06 for 5 of them, by 0.2 to 0.5 eV, and at 7 of 183 stable charges.", "definitions": "The two parts are nearest neighbours of their kinds of site, except where an atom has left its site and joins them, and an interstitial lies beside its partner or on an atom beside it. A binding energy is the separate parts' energy less the pair's, so it's positive where they attract. At a fixed charge the parts share it in the cheapest way that their counted states allow, which may leave a hole (h⁺) or an electron (e⁻) to the crystal. At a given Fermi level each has its own stable charge, and electrons come and go at that level. A neutral defect is the lowest of its neutral state and its charged ones with their carriers given to the crystal, at the band's edge or self-trapped. Each charge has the lowest sites, shape and spin that were found for it, so a level may join states on unlike sites. Levels are thermodynamic. Stable charges, structures and unlabelled values are HSE06's. A level at or just beyond an edge is of a localised state, and may lie inside the real gap, above all where HSE06's is too narrow. Another functional's values are for the same charges, from its own valence band, and may lie outside its own gap. They're left out where no such state was obtained in it, or its lowest isn't counted. A state isn't counted if a carrier has over 30% of its weight spread on the far half of the atoms, so shallow, hydrogen-like levels are missing, and such a donor or acceptor shows as charged across the gap. Nor is one in which the host breaks down at an extreme charge, by joining its anions with more holes than the parts bring or by further atoms leaving their sites, though most that have a milder charge's shape do count, as do most pairs with v_O at +2. Such states weren't searched in full. A state's energy is its cell's less the perfect cell's, with its electrons exchanged at the valence band's top and no reservoir for its atoms. Its nearest atoms are in Å from its middle. An atom's moment is the spin in its share of the cell, which can be a neighbour's dangling bond's. A small v is a vacancy.", "notes_with_values_in_HSE06_unless_they_name_another_method": ["Some of these results are doubtful; see the notes after them."], "band_gap_eV": {"HSE06": 2.84, "PBE0": 3.55, "r2SCAN": 1.77}, "binding_energies": {"at_fixed_charge": [{"reaction": "Al_Sn(0) + N_O(+4) → Al_Sn–N_O(+4)", "doubt": "Undecided, since in HSE06 it would move by -0.8 eV with the rearranged states that aren't counted.", "binding_eV": {"HSE06": 4.49, "PBE0": 4.49, "r2SCAN": 3.99, "r2SCAN_in_the_large_cell": 3.99}}, {"reaction": "Al_Sn(-1) + N_O(+4) → Al_Sn–N_O(+3)", "doubt": "Undecided, since in HSE06 it would move by -0.7 eV with the rearranged states that aren't counted.", "binding_eV": {"HSE06": 4.01, "PBE0": 4.01, "r2SCAN": 3.89, "r2SCAN_in_the_large_cell": 3.93}}, {"reaction": "Al_Sn(-1) + N_O(0) → Al_Sn–N_O(-1)", "binding_eV": {"HSE06": 0.07, "PBE0": 0.07, "r2SCAN": 0.07, "r2SCAN_in_the_large_cell": 0.07}}], "by_fermi_level_in_HSE06": [{"fermi_level": "the valence band's top", "reaction": "Al_Sn(+1) + N_O(+5) + 2 e⁻ → Al_Sn–N_O(+4)", "doubt": "Undecided, since in HSE06 it would move by -1.2 eV with the rearranged states that aren't counted.", "binding_eV": {"HSE06": 3.9}}, {"fermi_level": "mid-gap", "reaction": "Al_Sn(-1) + N_O(0) → Al_Sn–N_O(+3) + 4 e⁻", "binding_eV": {"HSE06": 1.43}}, {"fermi_level": "the conduction band's bottom", "reaction": "Al_Sn(-1) + N_O(-1) → Al_Sn–N_O(-1) + e⁻", "binding_eV": {"HSE06": -0.29}}], "between_neutral_defects_in_HSE06": {"binding_eV": {"HSE06": 0.61}, "with_their_carriers_in_the_crystal": []}}, "stable_charges_in_HSE06": [4, 3, -1], "charge_transition_levels": [{"transition": "(+4/+3)", "above_valence_band_eV": {"HSE06": 1.24, "PBE0": 1.62, "r2SCAN": 0.3, "r2SCAN_in_the_large_cell": 0.26}, "below_conduction_band_in_HSE06_eV": 1.6}, {"transition": "(+3/-1)", "above_valence_band_eV": {"HSE06": 1.76, "PBE0": 2.15, "r2SCAN": 0.75, "r2SCAN_in_the_large_cell": 0.75}, "below_conduction_band_in_HSE06_eV": 1.08}], "levels_of_metastable_charges_between": [{"transition": "(+3/+2)", "above_valence_band_eV": {"HSE06": 2.11, "r2SCAN": 1.13}, "below_conduction_band_in_HSE06_eV": 0.74}, {"transition": "(+2/+1)", "above_valence_band_eV": {"HSE06": 1.76, "r2SCAN": 0.7}, "below_conduction_band_in_HSE06_eV": 1.08}, {"transition": "(+1/0)", "above_valence_band_eV": {"HSE06": 1.88, "r2SCAN": 0.81}, "below_conduction_band_in_HSE06_eV": 0.96}, {"transition": "(0/-1)", "above_valence_band_eV": {"HSE06": 1.29, "r2SCAN": 0.35}, "below_conduction_band_in_HSE06_eV": 1.55}], "parts_alone": {"Al_Sn": {"stable_charges_in_HSE06": [1, 0, -1], "charge_transition_levels": [{"transition": "(+1/0)", "above_valence_band_eV": {"HSE06": 0.28, "PBE0": 0.67, "r2SCAN": -0.17, "r2SCAN_in_the_large_cell": -0.14}, "below_conduction_band_in_HSE06_eV": 2.57}, {"transition": "(0/-1)", "above_valence_band_eV": {"HSE06": 0.75, "PBE0": 1.14, "r2SCAN": 0.2, "r2SCAN_in_the_large_cell": 0.2}, "below_conduction_band_in_HSE06_eV": 2.09}]}, "N_O": {"stable_charges_in_HSE06": [5, 4, 0, -1], "charge_transition_levels": [{"transition": "(+5/+4)", "above_valence_band_eV": {"HSE06": 0.32, "PBE0": 0.7, "r2SCAN": -0.57, "r2SCAN_in_the_large_cell": -0.71}, "below_conduction_band_in_HSE06_eV": 2.53}, {"transition": "(+4/0)", "above_valence_band_eV": {"HSE06": 0.78, "PBE0": 1.16, "r2SCAN": -0.21, "r2SCAN_in_the_large_cell": -0.22}, "below_conduction_band_in_HSE06_eV": 2.07}, {"transition": "(0/-1)", "above_valence_band_eV": {"HSE06": 2.48, "PBE0": 2.88, "r2SCAN": 1.65, "r2SCAN_in_the_large_cell": 1.64}, "below_conduction_band_in_HSE06_eV": 0.36}], "levels_of_metastable_charges_between": [{"transition": "(+4/+3)", "above_valence_band_eV": {"HSE06": 1.03, "PBE0": 1.41, "r2SCAN": -0.06, "r2SCAN_in_the_large_cell": -0.11}, "below_conduction_band_in_HSE06_eV": 1.81}, {"transition": "(+3/+2)", "above_valence_band_eV": {"HSE06": 0.74, "PBE0": 1.13, "r2SCAN": -0.14, "r2SCAN_in_the_large_cell": -0.16}, "below_conduction_band_in_HSE06_eV": 2.1}, {"transition": "(+2/+1)", "above_valence_band_eV": {"HSE06": 1.02, "PBE0": 1.4, "r2SCAN": -0.22}, "below_conduction_band_in_HSE06_eV": 1.82}, {"transition": "(+1/0)", "above_valence_band_eV": {"HSE06": 0.32, "PBE0": 0.7, "r2SCAN": -0.42}, "below_conduction_band_in_HSE06_eV": 2.53}]}}, "states": [{"method": "HSE06", "charge": 6, "stable_for_fermi_levels_eV": null, "net_spin_μB": 0, "structure": "One Al lies between the sites, with 4 O at 1.72 to 1.82 Å. One N lies between the sites, with 3 O at 1.22 to 1.26 Å. A 3-fold site of O is empty, 2.82 Å from the Al and 2.67 Å from the N. A 6-fold site of Sn is empty, 2.33 Å from the Al and 1.05 Å from the N. The two empty sites are 2.07 Å apart. Those two atoms are 3.35 Å apart.", "energy_eV": {"HSE06": 5668.275}, "of_which_Kumagai_Oba_correction_eV": 4.253}, {"method": "HSE06", "charge": 5, "stable_for_fermi_levels_eV": null, "net_spin_μB": 1, "structure": "One Al lies between the sites, with 4 O at 1.72 to 1.82 Å. One N lies between the sites, with 3 O at 1.22 to 1.26 Å. A 3-fold site of O is empty, 2.79 Å from the Al and 2.84 Å from the N. A 6-fold site of Sn is empty, 2.30 Å from the Al and 1.16 Å from the N. The two empty sites are 2.07 Å apart. Those two atoms are 3.40 Å apart. Its largest moments, in μB, are 0.41 on Sn.", "energy_eV": {"HSE06": 5669.427}, "of_which_Kumagai_Oba_correction_eV": 2.856}, {"method": "HSE06", "charge": 4, "stable_for_fermi_levels_eV": [0.0, 1.24], "net_spin_μB": 0, "structure": "One Al lies between the sites, with 4 O at 1.72 to 1.84 Å. One N lies between the sites, with 2 O at 1.25 Å. A 3-fold site of O is empty, 3.18 Å from the Al and 1.97 Å from the N. A 6-fold site of Sn is empty, 1.58 Å from the Al and 1.30 Å from the N. The two empty sites are 2.07 Å apart. Those two atoms are 2.87 Å apart.", "energy_eV": {"HSE06": 5667.71}, "of_which_Kumagai_Oba_correction_eV": 1.735, "nearest_atoms": ["Al -0.45 1.72 -0.36", "N -0.09 -1.12 -0.51", "O 0.42 -0.99 -1.65", "O -1.33 -1.30 -0.50", "O 1.27 1.71 -0.36", "O -1.08 1.13 1.19", "O -1.11 1.18 -1.92", "O -1.48 3.25 -0.35", "Sn -0.33 0.34 2.91", "Sn 2.39 -2.41 1.23", "O 1.33 -3.21 -0.34", "O -1.56 -1.28 2.75", "O 3.05 -1.26 2.77", "O 1.25 -3.07 2.77", "O 3.04 -1.28 -0.34", "O 1.26 1.60 2.78"], "next_state_found": {"method": "HSE06", "higher_by_eV": {"HSE06": 0.21}, "net_spin_μB": 0, "structure": "One O lies between the sites, with 1 N at 1.21 Å, 3 O at 2.12 to 2.69 Å and 1 Sn at 2.53 Å. One Al lies between the sites, with 4 O at 1.72 to 1.85 Å. One N lies between the sites, with 2 O at 1.21 to 1.27 Å and 1 Sn at 2.41 Å. A 3-fold site of O is empty, 1.84 Å from the O, 3.18 Å from the Al and 2.78 Å from the N. A 6-fold site of Sn is empty, 1.58 Å from the O, 1.58 Å from the Al and 1.66 Å from the N. A 3-fold site of O is empty, 1.12 Å from the O, 3.24 Å from the Al and 1.17 Å from the N."}}, {"method": "HSE06", "charge": 3, "stable_for_fermi_levels_eV": [1.24, 1.76], "net_spin_μB": 1, "structure": "One Al lies between the sites, with 4 O at 1.74 to 2.03 Å and 1 N at 2.11 Å. One N lies 0.91 Å from a 6-fold site of Sn, with 2 O at 1.33 to 1.35 Å and 1 Al at 2.11 Å. A 3-fold site of O is empty, 2.92 Å from the Al and 2.10 Å from the N. Those two atoms are 2.11 Å apart. Its largest moments, in μB, are 0.61 on N and 0.20 on O.", "energy_eV": {"HSE06": 5668.947}, "of_which_Kumagai_Oba_correction_eV": 0.887, "nearest_atoms": ["Al -0.48 1.40 -0.44", "N -0.22 -0.67 -0.72", "O -1.37 -1.33 -0.59", "O 0.41 -0.93 -1.89", "O 1.22 1.75 -0.43", "O -1.14 1.12 1.18", "O -1.17 1.23 -2.07", "O -1.45 3.18 -0.41", "Sn -0.36 0.35 2.87", "Sn 2.35 -2.37 1.16", "O -1.58 -1.26 2.70", "O 1.21 -3.03 2.70", "O 3.00 -1.24 -0.40", "O 3.02 -1.23 2.70", "O 1.22 1.61 2.72", "O 1.25 -3.13 -0.39"]}, {"method": "HSE06", "charge": 2, "stable_for_fermi_levels_eV": null, "net_spin_μB": 0, "structure": "One Al lies 0.87 Å from a 6-fold site of Sn, with 3 O at 1.75 to 1.77 Å and 1 N at 1.88 Å. One N lies between the sites, with 2 O at 1.42 to 1.48 Å and 1 Al at 1.88 Å. A 3-fold site of O is empty, 2.63 Å from the Al and 1.91 Å from the N. Those two atoms are 1.88 Å apart.", "energy_eV": {"HSE06": 5671.052}, "of_which_Kumagai_Oba_correction_eV": 0.303}, {"method": "HSE06", "charge": 1, "stable_for_fermi_levels_eV": null, "net_spin_μB": 1, "structure": "One O lies between the sites, with 1 N at 1.34 Å, 1 Al at 1.93 Å, 6 O at 2.53 to 3.22 Å and 3 Sn at 2.57 to 3.05 Å. One N lies 0.39 Å from a 3-fold site of O, with 1 O at 1.34 Å and 2 Sn at 2.15 to 2.16 Å. One Al lies 0.40 Å from a 6-fold site of Sn, with 5 O at 1.79 to 2.01 Å. A 3-fold site of O is empty, 1.36 Å from the O, 2.68 Å from the N and 2.37 Å from the Al. Its largest moments, in μB, are 0.72 on N and 0.21 on O.", "energy_eV": {"HSE06": 5672.812}, "of_which_Kumagai_Oba_correction_eV": 0.031}, {"method": "HSE06", "charge": 0, "stable_for_fermi_levels_eV": null, "net_spin_μB": 0, "structure": "One O lies between the sites, with 1 N at 1.51 Å, 1 Al at 1.94 Å, 1 Sn at 2.15 Å and 4 O at 2.61 to 2.78 Å. One Al lies on a 6-fold site of Sn, with 5 O at 1.83 to 2.00 Å and 1 N at 1.98 Å. One N lies 0.39 Å from a 3-fold site of O, with 1 O at 1.51 Å, 1 Al at 1.98 Å and 2 Sn at 2.14 to 2.16 Å. A 3-fold site of O is empty, 1.04 Å from the O, 2.30 Å from the Al and 2.53 Å from the N.", "energy_eV": {"HSE06": 5674.694}, "of_which_Kumagai_Oba_correction_eV": 0}, {"method": "HSE06", "charge": -1, "stable_for_fermi_levels_eV": [1.76, 2.84], "net_spin_μB": 1, "structure": "One Al lies on a 6-fold site of Sn, with 5 O at 1.92 to 1.97 Å and 1 N at 2.03 Å. One N lies on a 3-fold site of O, with 1 Al at 2.03 Å and 2 Sn at 2.11 Å. Those two atoms are 2.03 Å apart. Its largest moments, in μB, are 0.93 on N.", "energy_eV": {"HSE06": 5675.986}, "of_which_Kumagai_Oba_correction_eV": 0.294, "nearest_atoms": ["Al -0.72 -0.71 0.00", "N 0.72 0.71 0.00", "O -2.08 -2.07 0.00", "O -1.57 0.22 1.51", "O -1.57 0.22 -1.51", "O 0.21 -1.57 -1.51", "O 0.21 -1.57 1.51", "Sn 1.70 1.69 1.59", "Sn 1.70 1.69 -1.59", "O 2.66 2.65 0.00"], "next_state_found": {"method": "HSE06", "higher_by_eV": {"HSE06": 0.09}, "net_spin_μB": 1, "structure": "One Al lies on a 6-fold site of Sn, with 5 O at 1.92 to 1.99 Å and 1 N at 2.01 Å. One N lies on a 3-fold site of O, with 1 Al at 2.01 Å, 2 Sn at 2.09 to 2.11 Å and 1 O at 2.57 Å. Those two atoms are 2.01 Å apart. Its largest moments, in μB, are 0.93 on N."}}, {"method": "HSE06", "charge": -2, "stable_for_fermi_levels_eV": null, "net_spin_μB": 0, "structure": "One Al lies on a 6-fold site of Sn, with 1 N at 1.91 Å and 5 O at 1.99 to 2.04 Å. One N lies on a 3-fold site of O, with 1 Al at 1.91 Å and 2 Sn at 2.01 Å. Those two atoms are 1.90 Å apart.", "energy_eV": {"HSE06": 5679.366}, "of_which_Kumagai_Oba_correction_eV": 0.908}], "search": {"charges_tried": [-4, -3, -2, -1, 0, 1, 2, 3, 4, 5, 6], "r2SCAN_relaxations_in_the_small_cell": 558, "r2SCAN_relaxations_in_the_main_cell": 58, "HSE06_relaxations": 30}, "host_crystal": {"lattice": "relaxed in r²SCAN", "primitive_cell_Å": ["0.0000 0.0000 3.2003", "4.7600 0.0000 0.0000", "0.0000 4.7600 0.0000"], "atoms_Å": ["Sn 0.0000 0.0000 0.0000", "Sn 2.3800 2.3800 1.6002", "O 1.4560 1.4560 0.0000", "O 3.3040 3.3040 0.0000", "O 0.9240 3.8361 1.6002", "O 3.8361 0.9240 1.6002"], "static_permittivity_in_r2SCAN_xx_yy_zz": [11.9, 11.9, 9.6], "supercells": {"small": {"atoms": 72, "nearest_image_Å": 9.6}, "main": {"atoms": 120, "nearest_image_Å": 12.4, "matrix": [[-2, 2, -1], [2, -1, -2], [-2, -2, 1]], "k_point": [0.188, -0.23, 0.25]}, "large": {"atoms": 288, "nearest_image_Å": 16.5}}}, "notes_on_the_results": {"notes_with_values_in_HSE06_unless_they_name_another_method": ["Al_Sn–N_O(+3) has rearranged so that the N lies 0.91 Å from a site of Sn, so its binding and levels aren't those of a plain pair on nearest sites.", "Al_Sn–N_O(0) has more of the host's atoms off their sites than at -2, so its further carriers may be held by the rearranged host as much as by the defect.", "N_O(+5) is metastable: in r²SCAN the same atoms are 0.75 eV lower as another defect, which isn't counted and wasn't itself searched. There: One Sn lies between the sites, with 4 O at 1.92 to 2.03 Å and 1 N at 2.33 Å. One N lies 0.76 Å from a 6-fold site of Sn, with 2 O at 1.25 Å and 1 Sn at 2.33 Å. A 3-fold site of O is empty, 3.31 Å from the Sn and 2.03 Å from the N. Those two atoms are 2.33 Å apart.", "N_O(+5) has a charge correction of 3.8 eV, so its energy is less sure.", "N_O(+5) fits a point charge poorly, so its correction may be off by 0.2 eV, by a rough estimate.", "N_O(+4) fits a point charge poorly, so its correction may be off by 0.2 eV, by a rough estimate.", "N_O(+4) has a state in which atoms of the host have joined or left their sites, which isn't counted, whether the host or a guest holds the further holes. It would lie under the less positive charges for a Fermi level below 0.94 eV. The state that is given lies 0.65 eV above it.", "N_O(+5) has a state in which atoms of the host have joined or left their sites, which isn't counted, whether the host or a guest holds the further holes. It would lie under the less positive charges for a Fermi level below 0.92 eV. The state that is given lies 1.19 eV above it."]}, "run_times": ["search of many r²SCAN relaxations, four at a time, in the small cell, 13 runs (72 atoms): 489 to 1,747 s each on 16 vCPUs (AMD EPYC).", "r²SCAN relaxation, in the main cell, 66 runs: 35 to 218 s each on 8 vCPUs (AMD EPYC, Intel Xeon).", "HSE06 band edges, in the primitive cell (6 atoms): 9 s on 32 vCPUs (AMD EPYC).", "r²SCAN band edges, in the primitive cell, 2 runs (6 atoms): 8 s each on 32 vCPUs (AMD EPYC).", "HSE06 relaxation, in the main cell, 31 runs: 6 to 19 s each on one H100.", "r²SCAN relaxation, in the large cell, 5 runs: 4 to 9 s each on one H100.", "PBE0 relaxation, in the main cell, 5 runs: 5 to 7 s each on one H100.", "PBE0 band edges, in the primitive cell (6 atoms): 8 s on 32 vCPUs (AMD EPYC)."]}